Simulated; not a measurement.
{"film": "amorphous In–Ga–Zn oxide (In:Ga:Zn = 5:1:3)", "defect": "an oxygen vacancy", "method": "Plane-wave PAW DFT in VASP 6.6.1, with the potentials In_d, Ga_d_GW, Zn, O and H, at 450 eV, in a periodic amorphous cell of about 72 metal atoms, made self-consistent at the one k-point (¼, ¼, ¼). Each run begins with a rough one in PBEsol, which in a charged cell gives a BRMIX warning, as it starts from neutral atoms. Every run is a single point at a structure that r²SCAN relaxed in our DFT code, in a cell that a learned potential had quenched. A defect's structure is a minimum from a search about one site. It needn't be the lowest there, nor its charge the stable one. The cell has one defect for about 100 O, and a uniform background cancels any charge. Its O are matched to the perfect film's by the least movement, which also names any vacant site, and a distance from the defect is from the nearest of that site and its H. The O K edge is the absorption of X-rays by one O's 1s electron, in the dipole approximation, as the mean of three polarisations. The cell is made self-consistent, without spin, with a whole 1s electron or half of one taken from that O and from the cell, in the meta-GGA r²SCAN or LAK. With that density held, the empty levels are found at four special k-points. A line's energy is its level, plus the cost in total energy of the whole hole in the same functional, plus one constant for each method, which puts crystalline ZnO's highest peak at 537.6 eV, the median of seven published spectra, which span 1.1 eV. Lines are Gaussians, 1 eV wide at half height, and there are no vibrations or excitations of a second electron. Everything is for 528 to 548 eV. The edge is where the cross-section first reaches 0.25 Mb, the mean energy is weighted by it, and a peak is a maximum that stands out by 3% of the highest. An initial-state shift is the depth of r²SCAN's 1s level with no hole, less the mean in the perfect cell. For that, the levels of the half of the atoms that lie furthest from the defect are aligned with the perfect cell's. The O is the hydroxyl's, or at a vacancy the one within 4 Å whose level the vacancy changes most, up or down. It's compared with the O at the same site of the perfect film. A film's spectrum would be the mean over all its O. In, Ga and Zn count as bonded to O within 2.65, 2.35 and 2.5 Å, and to H within 2.45, 2.2 and 2.25, and H to O within 1.3.", "film's_making": "The film is modelled by 6 cubic, periodic and stoichiometric cells of 168 atoms, with no surface and no hydrogen of their own. A learned potential cooled each from a melt, at 10 K/ps from 1,900 to 700 K, at no pressure. 2 more of this film's cells were dropped for beginning to crystallise. r²SCAN relaxed the cells to zero pressure, though a cube keeps a shear stress of about 1 GPa, and aged them: it put a vacancy (neutral, and +2) or a proton at each O, or a hydride beside each metal atom, relaxed, undid that and relaxed again, and kept any form that was over 0.04 eV lower with no O–O or metal–metal bond. A wider search can still find lower ones. A sputtered or ALD film isn't made so, and its structure may differ.", "known_errors": "At three sites in r²SCAN with a whole hole, a 3×3×3 mesh in place of the four k-points changed the cross-section by 1% on average, and moved the edge and peaks by at most 0.1 eV, though a faint peak can come or go. No larger cell was tried, and no second code has repeated a spectrum.", "lab_check": "Six measured peaks of crystalline β-Ga₂O₃, In₂O₃ and Mg(OH)₂ were compared with our nearest ones. On the scale that we had fixed beforehand, from the highest peaks of ZnO and MgO, r²SCAN's with a whole hole were 1.0 eV off on average, or 30% of the peaks' spacing, which misses our bar of 15%. That matched different peaks of MgO, so after seeing the spectra we set the scale here on ZnO alone. On it the miss is 0.5 eV (15%) with a whole hole in either functional, which is no fresh test. Half a hole does as well on the oxides, but gives no separate first peak in the hydroxide. The heights weren't checked, and we found no measured spectrum of a film like these or of a defect.", "series": "O K edges: oxygen vacancies in amorphous In–Ga–Zn oxide (In:Ga:Zn = 5:1:3)", "cell": {"name": "cell 4, site 115", "atoms_with_no_defect": "In40 Ga8 Zn24 O96", "side_Å": 13.02, "film's_density_g/cm³": 6.31}, "charge": "0", "metals_about_the_vacant_site_in_the_perfect_film": "In2Zn2", "atoms_within_4_Å_of_the_defect_or_described_below,_by_their_numbers_in_this_cell,_xyz_in_Å": "the vacant site: 0.00 0.00 0.00; In 17: 0.42 -1.28 0.15; Zn 52: 0.43 1.31 1.10; O 121: 1.27 -1.00 -1.94; Zn 67: 2.24 0.59 -1.07; O 163: -1.67 -1.93 0.22; In 27: -2.58 -0.08 -0.46; O 152: -1.49 0.70 -2.13; O 76: -0.69 2.78 0.26; O 99: 2.24 1.78 0.43; Zn 66: -0.56 2.50 -1.68; O 111: 1.21 1.74 -2.37; O 90: -2.78 0.77 1.52; In 19: 0.19 0.13 -3.34; O 137: 2.21 -2.49 0.32; O 105: -1.13 -1.40 2.85; O 119: 0.50 1.88 3.00", "about_this_form": ["In r²SCAN this form's highest filled level lies 0.3 to 0.7 eV under the conduction edge. "], "O": "atom 152", "is": "the most changed O within 4 Å", "neighbours_(and_how_many_O_each_metal_has)": "Zn at 2.08 Å (4 O), In at 2.14 Å (5 O), In at 2.15 Å (5 O), In at 2.28 Å (6 O)", "from_the_defect_Å": 2.69, "in_the_perfect_film": "Zn at 2.07 Å (4 O), In at 2.13 Å (5 O), In at 2.17 Å (6 O), In at 2.18 Å (6 O)", "moved_from_there_Å": 0.16, "initial-state_shift_in_r²SCAN_eV": -0.12, "of_which_the_change_from_the_perfect_film_eV": 0.25, "absorption_in_the_perfect_film": {"cross-section_in_Mb_at_every_0.5_eV_from_528_eV": {"r²SCAN, whole hole": "0.00 0.00 0.00 0.00 0.01 0.03 0.09 0.19 0.39 0.62 0.79 0.92 0.85 0.78 0.81 0.82 0.75 0.67 0.64 0.66 0.68 0.68 0.71 0.68 0.63 0.62 0.60 0.50 0.41 0.37 0.35 0.34 0.33 0.28 0.26 0.27 0.27 0.27 0.27 0.28 0.29", "r²SCAN, half a hole": "0.00 0.00 0.00 0.01 0.03 0.08 0.14 0.25 0.42 0.58 0.81 0.90 0.82 0.83 0.94 0.96 0.84 0.77 0.79 0.81 0.80 0.86 0.87 0.82 0.83 0.86 0.76 0.61 0.52 0.49 0.45 0.44 0.38 0.33 0.33 0.32 0.31 0.32 0.31 0.30 0.31", "LAK, whole hole": "0.00 0.00 0.00 0.00 0.01 0.04 0.10 0.20 0.39 0.59 0.76 0.91 0.86 0.80 0.83 0.79 0.70 0.64 0.61 0.63 0.64 0.65 0.68 0.65 0.60 0.60 0.58 0.50 0.41 0.37 0.35 0.34 0.32 0.27 0.26 0.26 0.27 0.27 0.27 0.28 0.29"}, "peaks_in_eV_(and_Mb)": {"r²SCAN, whole hole": "533.6 (0.92), 535.3 (0.83), 539.0 (0.71)", "r²SCAN, half a hole": "533.4 (0.91), 535.3 (0.97), 538.8 (0.88), 540.4 (0.86)", "LAK, whole hole": "533.6 (0.92), 539.0 (0.68)"}, "edge_eV": {"r²SCAN, whole hole": 531.68, "r²SCAN, half a hole": 531.5, "LAK, whole hole": 531.65}, "mean_energy_eV": {"r²SCAN, whole hole": 538.23, "r²SCAN, half a hole": 538.41, "LAK, whole hole": 538.22}}, "absorption_with_the_defect": {"cross-section_in_Mb_at_every_0.5_eV_from_528_eV": {"r²SCAN, whole hole": "0.00 0.00 0.00 0.00 0.01 0.03 0.09 0.24 0.50 0.72 0.80 0.80 0.77 0.71 0.72 0.86 0.90 0.83 0.77 0.71 0.66 0.60 0.59 0.62 0.61 0.60 0.58 0.47 0.37 0.31 0.30 0.32 0.30 0.26 0.24 0.25 0.28 0.29 0.27 0.27 0.29", "r²SCAN, half a hole": "0.00 0.00 0.00 0.01 0.03 0.07 0.15 0.32 0.54 0.71 0.82 0.83 0.76 0.71 0.84 1.02 0.99 0.93 0.90 0.88 0.80 0.76 0.78 0.80 0.81 0.84 0.75 0.58 0.45 0.40 0.40 0.39 0.33 0.29 0.29 0.32 0.33 0.31 0.30 0.30 0.32", "LAK, whole hole": "0.00 0.00 0.00 0.00 0.01 0.03 0.10 0.26 0.51 0.70 0.77 0.78 0.76 0.71 0.74 0.86 0.86 0.79 0.73 0.67 0.62 0.56 0.56 0.59 0.59 0.59 0.56 0.46 0.37 0.32 0.31 0.32 0.29 0.25 0.23 0.25 0.28 0.29 0.27 0.27 0.29"}, "peaks_in_eV_(and_Mb)": {"r²SCAN, whole hole": "533.2 (0.81), 535.8 (0.91), 539.6 (0.62)", "r²SCAN, half a hole": "533.3 (0.84), 535.6 (1.04), 540.5 (0.84), 545.9 (0.33)", "LAK, whole hole": "533.4 (0.78), 535.7 (0.89), 539.7 (0.59)"}, "edge_eV": {"r²SCAN, whole hole": 531.52, "r²SCAN, half a hole": 531.32, "LAK, whole hole": 531.47}, "mean_energy_eV": {"r²SCAN, whole hole": 538.08, "r²SCAN, half a hole": 538.21, "LAK, whole hole": 538.06}}, "change_from_the_perfect_film_eV": {"edge": {"r²SCAN, whole hole": -0.16, "r²SCAN, half a hole": -0.18, "LAK, whole hole": -0.18}, "mean energy": {"r²SCAN, whole hole": -0.16, "r²SCAN, half a hole": -0.2, "LAK, whole hole": -0.15}}, "run_times": ["r²SCAN ground state, with core levels and field gradients, in VASP, 2 runs (167 to 168 atoms): 646 to 651 s each on 16 vCPUs (AMD EPYC).", "r²SCAN single point with a core hole, and its absorption at that density, in VASP, 2 runs (167 to 168 atoms): 1,426 to 2,626 s each on 16 vCPUs (AMD EPYC).", "r²SCAN single point with half a core hole, and its absorption at that density, in VASP, 2 runs (167 to 168 atoms): 2,031 to 2,582 s each on 16 vCPUs (AMD EPYC).", "LAK single point with a core hole, and its absorption at that density, in VASP, 2 runs (167 to 168 atoms): 2,301 to 2,854 s each on 16 vCPUs (AMD EPYC).", "LAK ground state, with core levels and field gradients, in VASP, 2 runs (167 to 168 atoms): 1,076 to 1,178 s each on 16 vCPUs (AMD EPYC)."]}